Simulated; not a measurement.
{"formula": "Ba3La2Ti2Nb2O15", "space_group": "P-3m1", "property": "spin–orbit splittings at the band edges", "method": {"name": "r²SCAN with spin–orbit coupling", "program": "dft", "known_error": "In our tests on 11 semiconductors with no atom heavier than tellurium, r²SCAN's split-off energies were typically 5% under the measured ones (in Carrier and Wei, arXiv:cond-mat/0403409), while its gaps are usually too narrow, and its spin splittings have had only one test against measurement (Sakano et al., arXiv:1205.3005)."}, "notes": ["The bands, and so the gap, were made self-consistent with spin–orbit coupling, with no atom moved.", "The crystal has an inversion, which with time reversal keeps every level twofold, so no band's spins are split.", "The remaining notes are on the crystal's structure and ground state.", "The gap in r²SCAN is typically 20 to 30% too narrow, by our tests."], "caution": "Some of these results are doubtful; see the notes after them.", "values": {"r²SCAN_gap_without_the_coupling_eV": 2.95, "r²SCAN_gap_with_the_coupling_eV": 2.94, "valence_top_at": "A", "conduction_bottom_at": "Γ", "valence_spin_splitting_meV": 0, "valence_spin_splitting_coefficient_α_eV_Å": 0, "conduction_spin_splitting_meV": 0, "conduction_spin_splitting_coefficient_α_eV_Å": 0}, "structure": {"cell": {"a": 5.666, "c": 11.586}, "sites": [["Ba", "1a", 0, 0, 0], ["Ba", "2d", "1/3", "2/3", 0.4231], ["La", "2d", "1/3", "2/3", 0.7877], ["Ti", "2d", "1/3", "2/3", 0.0976], ["Nb", "2c", 0, 0, 0.3078], ["O", "3e", 0.5, 0, 0], ["O", "6i", 0.169, 0.831, 0.1927], ["O", "6i", 0.1706, 0.8294, 0.6197]], "relaxed_in": "r²SCAN", "starting_structure": "a calculated one from the Materials Project"}, "ground_state": {"method": "r²SCAN", "program": "dft", "energy_above_hull_meV_per_atom": 28, "magnetic_order": "none"}, "notes_on_the_results": {"notes": ["Without the coupling, the conduction edge at Γ has three levels within 45 meV. With it, the second pair of levels there lies 39 meV higher than the first, and the third 69 meV higher. The closest fit to one threefold level has a split-off energy of 39 meV, with the reverse of the coupling's sign in p orbitals. That doesn't count as a value, since they may be unrelated f levels of La.", "Without the coupling, the valence edge isn't a threefold level that lies clear of the other bands, so it gets no split-off energy."]}, "run_times": {"this_property": ["r²SCAN+SOC single point with band energies (24 atoms, 36 k-points, with a search for the band edges over many further k-points): 52 s on 16 vCPUs (AMD EPYC)."]}}